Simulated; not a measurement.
{"formula": "CuCr2PaO8", "space_group": "I-4m2", "property": "refractive index and optical absorption", "method": {"name": "r²SCAN+U by independent particles, moved to HSE06's gap, without excitons, local fields, phonons or spin–orbit coupling", "program": "dft", "known_error": "We have no test on magnets, and in our tests on 54 other crystals with direct gaps over 1.2 eV, it missed the refractive index measured below the gap by 3% on average."}, "notes": ["The onsets share the error of HSE06's gap. In our tests on 44 magnetic insulators of 3d metals, HSE06 missed the measured gap, mostly an edge of absorption, by 0.7 eV on average, and was usually too wide.", "The remaining notes are on the crystal's structure and ground state.", "Few compounds of Pa have been made, so a missing competing phase is likelier than usual.", "r²SCAN binds monovalent Cu in oxides too weakly against divalent Cu and the metal, by about 0.1 eV for each Cu atom in our test against measurement. So it makes Cu₂O unstable against CuO and Cu, though the real one is stable.", "r²SCAN+U can choose the wrong magnetic order, or give one to a crystal that really has none."], "caution": "Some of these results are doubtful; see the notes after them.", "values": {"refractive_index_at_long_wavelengths": 2.67, "electronic_permittivity": 7.13, "refractive_index_at_589_nm": 3.46, "refractive_index_at_589_nm_by_polarisation": {"across c": 3.64, "along c": 3.14}, "birefringence_at_long_wavelengths": 0.053, "birefringence_at_589_nm": 0.492, "abbe_number": null, "onset_of_direct_absorption_at_1_per_μm_eV": 1.64, "onset_above_band_gap_eV": 0.03, "onset_of_direct_absorption_at_10_per_μm_eV": 1.94, "direct_absorption_at_589_nm_per_μm": 25, "efficiency_of_an_ideal_solar_cell_0.5_μm_thick_by_direct_absorption_percent": 29.0}, "structure": {"cell": {"a": 6.859, "c": 6.435}, "sites": [["Cu", "2a", 0, 0, 0], ["Cr", "2b", 0, 0, 0.5], ["Cr", "2c", 0, 0.5, 0.25], ["Pa", "2d", 0, 0.5, 0.75], ["O", "8i", 0.202, 0, 0.3352], ["O", "8i", 0.3105, 0, 0.9122]], "relaxed_in": "r²SCAN+U (U = 1 eV on Cr)", "starting_structure": "a calculated one from the Alexandria database"}, "ground_state": {"method": "r²SCAN+U", "program": "dft", "energy_above_hull_meV_per_atom": 166, "magnetic_order": "antiferromagnetic"}, "notes_on_the_results": {"notes": ["Every transition is moved up by 0.92 eV, which makes the least direct gap 1.63 eV, as in HSE06. That is also its band gap, to within 0.02 eV.", "The transition across r²SCAN+U's least direct gap is weak: its Kane energy 2|p|²/m is 0.10 eV, as a mean over polarisations (0.00 across c and 0.29 along c). No transition at that point up to 3.0 eV higher has a mean Kane energy of 1 eV.", "Some polarisation reaches 1 per μm at 1.63 eV, and at 1.80 eV all of them do, a spread of 0.18 eV. By axis, it is first reached at 1.80 eV across c and 1.63 eV along c.", "Up to 9 eV, the mean ε₂, smoothed by 0.1 eV, has peaks of 6.8 at 2.2 eV, 5.5 at 3.8 eV, 5.4 at 7.2 eV and 5.0 at 8.5 eV.", "Light of 589 nm lies above the direct gap, so the index there is the real part of a complex one, which we haven't tested and which can change fast with the wavelength. The mean index doesn't rise from 656 nm to 486, where it is 3.52 and 2.41, so it has no Abbe number.", "Sunlight (AM1.5G) offers 25.0 mA/cm² above the band gap of 1.61 eV, of which a film 500 nm thick on a mirror, with no reflection at its front, absorbs 24.0. With only the radiative loss of a perfect absorber with that gap, a film's efficiency would be 29.0%. That is as uncertain as the absorption near the edge.", "The shift exceeds the gap that it corrects, so the strength of the absorption near the edge is uncertain. Where that absorption is strong, the index is uncertain too, even at long wavelengths. In a magnet one shift for all transitions is crude, and those within an ion's own shell, which colour many such crystals, are missing. If p, d or f levels of Pa form a band edge, spin–orbit coupling mixes them, which can brighten a weak or forbidden transition, though not one that parity forbids, and can shrink the spread between polarisations. r²SCAN+U misplaces the f levels of Pa, so the transitions from or to them are unreliable.", "The remaining notes are on the crystal's structure and ground state.", "In our tests on oxides of tetravalent or pentavalent Cr, so narrow a gap in r²SCAN with a U was typically a quarter of HSE06's. So it may be several times too narrow, though the only one that we could set against measurement was too wide."]}, "run_times": {"this_property": ["HSE06 single point with band energies (24 atoms, 36 k-points, bands at 4 k-points, spin-polarised): 7.8 min on 16 vCPUs (Intel Xeon).", "r²SCAN+U single point with independent-particle optics, 2 runs (24 atoms, 128 k-points, spin-polarised): 49 s (1 k-point for the optics, 75 empty bands) and 16 min (112 empty bands, k·p interpolation between the k-points) on 16 vCPUs (Intel Xeon).", "Together these used 6.6 vCPU-hours."]}}